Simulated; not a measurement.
{"formula": "Fr2NaCeI6", "space_group": "Fm-3m", "property": "band gap", "method": {"name": "HSE06, without phonons or spin–orbit coupling", "program": "dft", "known_error": "We have no test on such magnets, and in our tests on 44 magnetic insulators of 3d metals HSE06 missed the measured gap by 0.7 eV on average."}, "notes": ["Spin–orbit coupling, which is left out, may narrow this gap.", "In our tests on 207 iodides, it took 0.2 eV off the gap in the median, and up to 0.5.", "The remaining notes are on the crystal's structure and ground state.", "Nearly all the compounds of Fr from which the hull is built are copies of like elements' compounds, so a missing competing phase is likelier than usual.", "r²SCAN+U can choose the wrong magnetic order, or give one to a crystal that really has none."], "caution": "The crystal's structure or ground state is in some doubt; see the notes after the results.", "structure": {"cell": {"a": 12.496}, "sites": [["Fr", "8c", 0.25, 0.25, 0.25], ["Na", "4a", 0, 0, 0], ["Ce", "4b", 0.5, 0.5, 0.5], ["I", "24e", 0.2501, 0, 0]], "relaxed_in": "r²SCAN+U (U = 1 eV on Ce)", "starting_structure": "a guess, made by putting other elements into another crystal's structure, with its cell estimated from like compounds, by learned potentials and a fit to DFT's volumes"}, "values": {"band_gap_eV": 4.21, "gap_type": "direct", "valence_top_at": "Γ", "conduction_bottom_at": "Γ", "least_direct_gap_eV": 4.21, "band_gap_with_spin_orbit_eV": null, "sizes_of_the_largest_moments_within_atomic_spheres_μB": {"Ce": 1.0}}, "ground_state": {"method": "r²SCAN+U", "program": "dft", "energy_above_hull_meV_per_atom": 0, "band_gap_eV": 2.08, "band_gap_with_spin_orbit_eV": 2.03, "magnetic_order": "ferromagnetic", "kind_of_order_is_decided_in_this_method": false}, "notes_on_the_results": {"notes": ["Both edges belong to the majority spin.", "HSE06 with spin–orbit coupling isn't set up here for magnets. The change that the coupling makes in r²SCAN+U would leave a gap of 4.15 eV, but what it does to this partly filled shell there needn't hold in HSE06.", "The remaining notes are on the crystal's structure and ground state.", "The magnetic order is undecided, since the lowest states are too close to rank with confidence. The spins lie 8.8 Å or more apart and hardly couple, so they would be paramagnetic at all but the lowest temperatures."]}, "run_times": {"this_property": ["HSE06 single point with band energies (10 atoms, 16 k-points, bands at 3 k-points, spin-polarised): 2.8 min on 32 vCPUs (Intel Xeon)."]}}